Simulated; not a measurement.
{"formula": "Ca4ZrPd5", "space_group": "P4/mmm", "property": "plasma frequency and Fermi velocity", "method": {"name": "r²SCAN", "program": "The DFT code and BoltzTraP2 26.3.1", "known_error": "In our tests on 28 metals, its plasma frequencies missed the measured ones by 13% in the median and were mostly too high, most of all in the magnets Fe and FeSn, at 1.7 and 2.6 times the measured."}, "notes": ["BoltzTraP2 interpolated the bands from 1600 irreducible k-points. The sums over the Fermi surface are at 300 K, without spin–orbit coupling. The plasma frequency is Drude's, unscreened. All electrons are taken to have one mean free path λ, which isn't calculated. Correlations that make electrons heavier are left out."], "values": {"plasma_frequency_eV": 3.81, "rms_fermi_velocity_1e5_m_per_s": 5.21, "resistivity_times_mean_free_path_1e-16_ohm_m2": 19.2, "lowest_plasma_frequency_eV": 2.37, "highest_plasma_frequency_eV": 4.35, "resistivity_times_mean_free_path_along_best_axis_1e-16_ohm_m2": 15.3, "resistivity_times_mean_free_path_along_worst_axis_1e-16_ohm_m2": 38.9}, "structure": {"cell": {"a": 3.44, "c": 17.808}, "sites": [["Ca", "2g", 0, 0, 0.1989], ["Ca", "2g", 0, 0, 0.3994], ["Zr", "1a", 0, 0, 0], ["Pd", "1d", 0.5, 0.5, 0.5], ["Pd", "2h", 0.5, 0.5, 0.0806], ["Pd", "2h", 0.5, 0.5, 0.2989]], "relaxed_in": "r²SCAN", "starting_structure": "a calculated one from the Alexandria database"}, "ground_state": {"method": "r²SCAN", "program": "dft", "energy_above_hull_meV_per_atom": 16, "magnetic_order": "none"}, "notes_on_the_results": {"notes": ["The plasma frequency is 4.35 eV in the ab plane and 2.37 along c, with a root mean square of 3.81. On their own k-mesh, these sums have 0.43 states per eV and atom at the Fermi level.", "The resistivity times λ is 15.3 × 10⁻¹⁶ Ω m² in the ab plane and 38.9 along c, with a harmonic mean of 19.2."]}, "run_times": {"this_property": ["r²SCAN single point with band energies (10 atoms, 256 k-points, bands at 56 k-points): 24 s on 4 vCPUs (AMD EPYC).", "r²SCAN single point with band energies, 9 runs (10 atoms, 256 k-points): from 13 s (bands at 120 k-points) to 24 s (bands at 800 k-points) on 16 vCPUs (AMD EPYC), summing to 2.8 min.", "BoltzTraP2, band interpolation and Boltzmann transport, 5 runs (10 atoms, 7 bands): from 8 s (272 irreducible k-points) to 25 s (1,600 irreducible k-points) on 4 vCPUs (AMD EPYC), summing to 66 s.", "Together these used 51 vCPU-minutes."]}}